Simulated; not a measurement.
{"material": "amorphous SiO₂/largely crystalline HfO₂ with an oxide layer of Ba, at 10.9×10¹⁴ cations/cm²", "family": "thinner and thicker dipole layers between amorphous silica and largely crystalline hafnia", "design": {"dopant": "Ba", "codopant": null, "share": 50, "cations": 12}, "added_cations_1e14_per_cm2": {"Ba": 10.88}, "method": "Learned potentials made this structure. NEP89 quenched the two films, and PET-MAD relaxed them, and then, with every mass set to 25 u, melted the middle of the stack at 5000 K, held it at 3200 K for 4.5 ps, cooled it to 1400 K in 9 ps and then to 100 K, and relaxed it. r²SCAN in our DFT code at 500 eV (PAW, Γ point, dipole correction) then relaxed it for up to 12 steps, towards 0.12 eV/Å. Atoms tagged 0 stayed where the potentials put them, and those tagged 2 moved as one body. The undoped stacks' and crystalline oxides' values were calculated beforehand in our DFT code, with the same PAW files. A threshold shift is the vacuum step of a blank, which is the same stack with a layer of HfO₂, less this stack's. The blank's layer has as many cations as this one. What HSE06 adds to the blank is taken from a blank with eight. No cell was tested for whether bonds still join the silica to the hafnia.", "check_against_measurements": {"summary": "At these doses this method failed its check, on La, Al and Y. With 4 cations their shifts from the blank were 0.165 V off (root mean square), where predicting no shift gives 0.166, and with 12 they were 0.37 V off, against 0.29. From the stack with no layer, which wasn't the check's zero, they were 0.05 and 0.20 V off. At both doses the three came out in the measured order, and differences between them were 0.04 and 0.31 V off, against 0.26 and 0.47 for predicting none. The measured values were interpolated or scaled from other doses. The other elements, and the gap, thickness and energy, are unchecked.", "properties": {}}, "limits": "There is no silicon channel, gate metal or fixed charge, and the layer was put at the interface by hand. The potentials have no explicit long-range electrostatics. PET-MAD's energies favour large dipoles more than r²SCAN's do, so it probably exaggerates differences between layers. The slab's free faces can set its gap. The melt's height is fixed by an assumed volume for each oxide, which the added thickness mostly repeats.", "zero_of_the_shifts": "The blank only adds HfO₂ to HfO₂, which should shift nothing, yet its vacuum step lies 0.41 ± 0.05 V from that of the stack with no layer, for an unknown cause. So the zero of these shifts is unsure by about that much, and those from the blank were mostly more negative than the measured ones.", "cells": 128, "threshold_shift_V": {"mean": -1.905, "standard_error": 0.092}, "added_thickness_angstrom": {"mean": 4.693, "standard_error": 0.025}, "slab_gap_r2SCAN_plus_HSE06_opening_eV": {"mean": 4.036, "standard_error": 0.058}, "energy_per_cation_from_crystalline_oxide_eV": {"mean": -1.167, "standard_error": 0.023}, "single_cells_shifts_V": [-3.09, -1.03, -1.55, 0.45, -3.48, -0.4, -1.54, -2.99, -1.34, -3.18, -2.57, -0.71, -2.67, 0.3, -1.73, -2.8, -2.58, -3.43, -0.75, -3.51, 0.64, -3.21, -0.45, -2.39, -2.68, -1.43, -0.95, -2.15, -2.12, -2.95, -2.41, -2.22, -3.5, -3.32, -2.07, -0.59, -0.54, -3.94, -1.59, -1.67, -1.15, -2.7, -2.69, -1.98, -3.47, -4.02, -2.36, -0.99, -1.77, -1.41, -2.8, -2.47, -2.42, -3.64, 0.35, -3.23, -0.84, -2.01, -2.24, -3.98, -1.18, -0.81, -1.62, -0.84, -1.58, -1.07, -1.33, -1.99, -1.42, -2.65, -1.45, -1.27, -1.87, -2.47, -0.1, -2.1, -2.06, -3.14, -1.96, -2.26, -0.22, -0.99, 0.36, -2.46, -3.18, -0.52, -1.77, -3.07, -1.54, -1.76, -1.4, -3.46, -2.46, -1.7, -2.43, -2.71, -2.17, -1.77, -3.3, -1.85, -1.65, -1.34, -1.72, -2.06, -2.28, -1.85, -1.56, -1.19, -2.17, -0.83, -2.3, -1.05, -2.42, -2.17, -1.96, -1.48, -0.18, -3.1, -2.03, -2.08, -0.39, -1.67, -3.5, 0.3, -1.49, -3.75, -1.56, -0.94], "report": "Means over 128 cells, each ± its standard error. Learned potentials melted, quenched and relaxed them, and r²SCAN relaxed their middles further.\nThreshold shift from the blank: −1.91 ± 0.09 V. Single cells scatter by 1.04 V, with quartiles of −2.60, −1.96 and −1.31 V.\nThat is a dipole of −0.46 ± 0.02 D for each added cation, counted positive where the hafnia's side is positive.\nFrom the stack with no layer, the shift would be −1.50 ± 0.09 V. At this dose that zero came nearer the measurements, on the three elements that were compared.\nFormal ionic charges on the same atoms, with no electronic screening, would give −2.42 ± 0.39 V from the blank.\nIn 4 of the cells, HSE06 at fixed atoms moves the shift by −0.03 ± 0.02 V. That isn't included.\nNo measured shift was compared for Ba.\nBa: effective coordination number 5.3, with Ba–O bonds of 2.68 Å. Of its oxygens, 52% also bind Si and 49% Hf. Its depths have a standard deviation of 2.7 Å.\nAgainst the stack with no layer, Si–O–Si bridges change by −2.2 ± 0.2 a cell, and oxygens on just one Si by +4.5 ± 0.3. Against the blank, whose HfO₂ itself opens about two bridges, they change by +0.2 ± 0.2 and −0.3 ± 0.4.\nThickness added to the stack with no layer: +4.69 ± 0.03 Å. The melt was held 4.72 Å taller, by an assumed 43.4 Å³ for each added cation with its oxygen, so this thickness mostly repeats an input.\nGap of the whole slab: 4.04 ± 0.06 eV, against 5.10 in the blank. It is r²SCAN's mean of 3.13 eV, plus the 0.91 eV that HSE06 adds in 4 of the cells.\nIn r²SCAN the highest filled state lies 91% on O, 7% on Ba, with 16% in the two unmelted outer layers. In r²SCAN the lowest empty state lies 59% on O, 15% on Ba, 15% on Si, 11% on Hf, with 48% in the two unmelted outer layers. A state's shares are as our DFT code divides it among the atoms, and another division would give other shares.\nEnergy to take in a cation from BaO (space group 225, relaxed in r²SCAN in VASP): −1.17 ± 0.02 eV. It includes what the fast quench leaves in the glass.\nThe blank's layer has as many cations as this one. What HSE06 adds to the blank is taken from a blank with eight. No cell was tested for whether bonds still join the silica to the hafnia.\nr²SCAN's root mean square force on the melted atoms was 0.36 eV/Å before it relaxed them. The largest force left in a cell has a median of 0.10 eV/Å, and is at most 2.47.", "run_times": ["melt and quench of 2 cells with the learned potential PET-MAD, 64 runs (168 atoms): 2,013 to 5,289 s each on 4 vCPUs (AMD EPYC, Intel Xeon).", "r²SCAN relaxation in our DFT code, 127 runs (168 atoms): 137 to 1,746 s each on 16 vCPUs (AMD EPYC, Intel Xeon).", "HSE06 single point in our DFT code, 4 runs (168 atoms): 495 to 1,125 s each on 16 vCPUs (AMD EPYC, Intel Xeon).", "r²SCAN relaxation in our DFT code (168 atoms): 643 s on 16 vCPUs (AMD EPYC)."]}